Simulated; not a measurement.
{"series": "Al(iPr-amd)(C2H5)* → Al(C2H5)* + iPr-amd* (iPr-amd is N,N'-diisopropylacetamidinate, C8H17N2), on the clean faces of conductors", "what_changes": "the face", "about": "These values are gathered from the members' own records, and the series may have further members that aren't given here. A pair of members is compared in the methods that have both. The methods disagree on it if two put it in opposite orders, each by more than any stated margin, and it's otherwise too close to tell if one is within that margin. Signs are counted likewise. A percentage is null where the mean size is within the margin. Agreement between methods doesn't show that they're right.", "quantities": [{"quantity": "the reaction's energy, in eV", "methods_and_checks": ["Plane-wave PAW DFT. rev-vdW-DF2 made the structures and vibrations, from starts that learned potentials proposed, and r²SCAN+rVV10, optB88-vdW and RPBE are single points on those structures. optB88-vdW is close kin to rev-vdW-DF2, so their agreement shows little, and RPBE has no dispersion, so it binds large fragments too weakly. A star marks what is adsorbed. Each fragment is alone in its cell on a clean face, where a film that grows is crowded and rough. Energies are electronic, with no zero-point energy unless they say so. Against 9 binding energies of H, O and small molecules on Ru, Rh and Ir, derived from measurements, the mean absolute error was 0.33 eV (29% of the mean size) in rev-vdW-DF2, 0.49 (43%) in r²SCAN+rVV10, 0.33 (29%) in optB88-vdW and 0.29 (25%) in RPBE. In rev-vdW-DF2, all of them were too strong. RPBE's error is mostly that of NH₃ and two alkanes, which it binds too weakly or not at all. In rev-vdW-DF2, 7 differences between them of over 0.2 eV (0.61 on average) were 25% off, and 100% had the right sign. So rev-vdW-DF2 missed our pass mark (0.2 eV and 25%, with differences under 50% off and 85% right in sign). Trends between faces are barely tested. No measured case had a halogen, a precursor or a large ligand, or was on Mo or a compound. In all 26 whole reactions that were checked against tabulated enthalpies (of metal halides, carbonyls and RuO₄), all four methods put the way from the gaseous precursor to the film too far uphill, by a mean 1.6 to 1.9 eV a molecule (47% to 57% of the mean size). Their spread doesn't show this error, and how it's shared among the steps is unknown."], "members": [{"member": "CoAl(110)", "rev-vdW-DF2": -0.1, "r²SCAN+rVV10": -0.27, "optB88-vdW": 0.09, "RPBE": 0.36}, {"member": "NiAl(100)", "rev-vdW-DF2": -0.46, "r²SCAN+rVV10": -0.42, "optB88-vdW": -0.4}, {"member": "NiAl(110)", "rev-vdW-DF2": 0.43, "r²SCAN+rVV10": 0.4, "optB88-vdW": 0.48, "RPBE": 0.39}, {"member": "Ni₂Al₃(10-11)", "rev-vdW-DF2": -0.07, "r²SCAN+rVV10": -0.08, "optB88-vdW": -0.02, "RPBE": -0.8}, {"member": "η₂-CuAl(001)", "rev-vdW-DF2": 0.4, "r²SCAN+rVV10": 0.59, "optB88-vdW": 0.41, "RPBE": -0.3}, {"member": "θ-CuAl₂(001)", "rev-vdW-DF2": 0.14, "r²SCAN+rVV10": 0.04, "optB88-vdW": 0.25, "RPBE": -0.44}, {"member": "θ-CuAl₂(101)", "rev-vdW-DF2": 0.37, "r²SCAN+rVV10": 0.39, "optB88-vdW": 0.48, "RPBE": 0.27}]}, {"quantity": "the barrier, as the rise from the reactants to the highest of them, the top and the products, in eV", "methods_and_checks": ["Plane-wave PAW DFT. rev-vdW-DF2 made the structures and vibrations, from starts that learned potentials proposed, and r²SCAN+rVV10, optB88-vdW and RPBE are single points on those structures. optB88-vdW is close kin to rev-vdW-DF2, so their agreement shows little, and RPBE has no dispersion, so it binds large fragments too weakly. A star marks what is adsorbed. Each fragment is alone in its cell on a clean face, where a film that grows is crowded and rough. Energies are electronic, with no zero-point energy unless they say so. Against 15 barriers of small molecules on Ru, Rh, Ir and NiAl, derived from measurements (three are those of functionals that match molecular beams, one of them RPBE), the mean absolute error was 0.41 eV (46% of the mean size) in rev-vdW-DF2, 0.50 (55%) in r²SCAN+rVV10, 0.35 (39%) in optB88-vdW and 0.16 (18%) in RPBE. On average rev-vdW-DF2 put the 7 from the gas 0.56 eV (77%) too low, the 5 splittings on the surface 0.29 eV (31%) too low and the 3 recombinations 0.28 eV (22%) too high. In rev-vdW-DF2, 29 differences between them of over 0.2 eV (0.87 on average) were 58% off, and 86% had the right sign. So rev-vdW-DF2 missed our pass mark (0.2 eV and 25%, with differences under 50% off and 85% right in sign). RPBE met it. Trends between faces are barely tested. No measured case had a halogen, a precursor or a large ligand, or was on Mo or a silicide. In all 26 whole reactions that were checked against tabulated enthalpies (of metal halides, carbonyls and RuO₄), all four methods put the way from the gaseous precursor to the film too far uphill, by a mean 1.6 to 1.9 eV a molecule (47% to 57% of the mean size). Their spread doesn't show this error, and how it's shared among the steps is unknown."], "members": [{"member": "CoAl(110)", "rev-vdW-DF2": 0.43, "r²SCAN+rVV10": 0.29, "optB88-vdW": 0.6, "RPBE": 1.09}, {"member": "NiAl(100)", "rev-vdW-DF2": 0.92, "r²SCAN+rVV10": 1.07, "optB88-vdW": 0.96, "RPBE": 0.8}, {"member": "NiAl(110)", "r²SCAN+rVV10": 1.08, "optB88-vdW": 1.12, "RPBE": 1.28}, {"member": "Ni₂Al₃(10-11)", "rev-vdW-DF2": 1.09, "r²SCAN+rVV10": 1.28, "optB88-vdW": 1.1, "RPBE": 0.79}, {"member": "η₂-CuAl(001)", "r²SCAN+rVV10": 1.36, "optB88-vdW": 1.27, "RPBE": 0.9}, {"member": "θ-CuAl₂(001)", "note": "The reactants are still whole on both sides of this saddle, so it only changes how they're bound. ", "r²SCAN+rVV10": 1.1, "optB88-vdW": 1.12, "RPBE": 0.87}, {"member": "θ-CuAl₂(101)", "r²SCAN+rVV10": 1.45, "optB88-vdW": 1.2, "RPBE": 1.34}]}]}